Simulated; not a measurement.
{"formula": "HgCd3Cl8", "space_group": "R-3m", "property": "point defect", "of": {"defect": "Li on Cd's site"}, "method": {"name": "DD-RSH-CAM supercell at one k-point, with the atoms held where r²SCAN+rVV10 left them after a search in PBEsol, and corrected for its size", "program": "VASP 6.6.1, with our DFT code for the band gap and the permittivities, and pydefect 0.10.1 for the correction", "known_error": "Four deep acceptors' levels were 0.4 to 1.2 eV deeper than measured."}, "notes": ["Charges from +3 to −1 were calculated, in a supercell of 48 atoms whose images lie 10.6 Å apart. There, at one mean-value k-point, away from Γ, VASP relaxed 15 defect structures with PBEsol, and then, with r²SCAN+rVV10, the best at each charge that the defect held. A relaxation stops, often at its first step in the second functional, once it is predicted to gain under 4 meV more in the first or 8 meV in the second, and that gain is counted. One that runs out of steps may have up to 50 meV left. The size correction (after Kumagai and Oba) uses a static permittivity of 4.0 to 8.5 by axis.", "VASP then ran DD-RSH-CAM on four of the defect's structures and on the perfect cell, with the atoms held. Those are the states that were stable in r²SCAN or might become so, and the hybrid hasn't tested any other charge. The valence-band top is the perfect cell's highest level, moved by r²SCAN's step from its k-point to the true top, and the gap of 5.4 eV is DD-RSH-CAM's by our DFT code. These values leave out spin–orbit coupling, which narrows the ground state's gap by 0.04 eV. DD-RSH-CAM's share of exact exchange falls from 100% at short range to 29% at long range, which is the inverse of the crystal's electronic permittivity, and is half way between at 0.4 Å.", "This Li has no valence electron left to give once the defect's charge is −1, so at +1 the further holes are on the host's atoms. Only the nearest neighbours are listed, so longer bonds may be left out.", "The remaining notes are on the crystal's structure and ground state.", "The gap of a halide in r²SCAN+rVV10 is typically 25 to 35% too narrow, by our tests."], "caution": "Some of these results are doubtful; see the notes after them.", "values": {"host_band_gap_eV": 5.42, "stable_charges": [1, -1], "further_charges_may_be_stable": true, "transition_levels": [{"charges": "+1/-1", "above_valence_band_eV": 1.43, "below_conduction_band_eV": 3.99}]}, "structure": {"cell": {"a": 7.7, "c": 17.432}, "sites": [["Hg", "3a", 0, 0, 0], ["Cd", "9e", 0.5, 0, 0], ["Cl", "6c", 0, 0, 0.2511], ["Cl", "18h", 0.1641, 0.8359, 0.5838]], "relaxed_in": "r²SCAN+rVV10", "starting_structure": "a calculated one from the Alexandria database"}, "ground_state": {"method": "r²SCAN+rVV10", "program": "our DFT code", "energy_above_hull_meV_per_atom": 8, "magnetic_order": "none"}, "notes_on_the_results": {"notes": ["As the Fermi level rises through the gap, the defect's charge goes from +1 to −1. (+1/−1) lies 1.43 eV above the valence-band top and 3.99 eV below the conduction-band bottom. It takes more than one electron at once, but there the charge 0 lies 0.05 eV higher, so near that a negative U isn't shown.", "Counting from the valence-band top, the study from r²SCAN+rVV10's energies, in HSE06's gap of 3.8 eV, has (0/−1) at 1.22 eV. That puts (0/−1) 2.56 eV below HSE06's conduction-band bottom. That study's energy at a charge of 0 isn't plain r²SCAN's, whose self-interaction tends to spread a carrier. The trapped hole's energy is taken from its orbital, as calculated in the same structure without that carrier.", "At a charge of −1, it has 6 Cl at 2.60 to 2.65 Å, where Cd had 6 Cl at 2.64 Å. At a charge of +1, it has 6 Cl at 2.30 to 2.74 Å, where Cd had 6 Cl at 2.64 Å, and lies 0.7 Å off the site, and 2 Cl atoms have moved 0.9 Å towards the defect's site, and two Cl have formed a bond of 2.02 Å.", "At a charge of +1, DD-RSH-CAM leaves a force of 0.8 eV/Å, net of any in the perfect cell, on an atom, so that state might gain up to some tenths of an eV by relaxing. With self-interaction taken out, the study in r²SCAN traps a hole 1.22 eV from the valence-band top, at a charge of 0. Methods can differ by half an eV or more on such a carrier, even on one structure.", "No starting structure put a second hole into the first one's distortion, so a state with two may lie lower than any here, which would deepen its level or add one."]}, "run_times": {"this_property": ["Our DFT code, r²SCAN DFPT permittivity and Born charges with their ground state (12 atoms, 4×4×4 k-mesh, further k-points of its own for the field's response): 24 s on 16 vCPUs (Intel Xeon).", "Our DFT code, RPA@r²SCAN dielectric matrix at one q-point with its ground state (12 atoms, 4 k-points, 1,245 empty bands, 150 eV screening cutoff): 19 s on 16 vCPUs (AMD EPYC).", "Our DFT code, DD-RSH-CAM single point (12 atoms, 50 k-points): 88 s on 16 vCPUs (Intel Xeon).", "Our DFT code, DD-RSH-CAM's screened stand-in single point with band energies (12 atoms, 50 k-points, bands at 1 k-point): 78 s on 16 vCPUs (Intel Xeon).", "Our DFT code, r²SCAN single point, 2 runs (12 atoms): 9 s (50 k-points) and 17 s (5×5×5 k-mesh) on 4 vCPUs (Intel Xeon).", "Our DFT code, r²SCAN single point with band energies, 3 runs (12 atoms): from 5 s (50 k-points, bands at 4 k-points) to 10 s (50 k-points, bands at 49 k-points) on 4 vCPUs, summing to 23 s.", "Our DFT code, HSE06 single point with band energies (12 atoms, 50 k-points, bands at 1 k-point): 35 s on 16 vCPUs (AMD EPYC).", "Our DFT code, r²SCAN DFPT Γ-point phonons, permittivity and Born charges with their ground state (12 atoms, 4×4×4 k-mesh, further k-points of its own for the field's response): 29 s on 16 vCPUs (AMD EPYC).", "pydefect, finite-size charge corrections, 23 runs: 2 to 3 s each on 4 vCPUs, summing to 54 s.", "Its runs, timed or not, include those on the perfect crystal, and the semilocal search for the defect's structures."]}}